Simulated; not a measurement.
{"fragment": "BH3", "formula": "BH3", "covered_by": "Br*, 8 in the cell, or 7.2 a nm²", "face": "Mo(321)", "about": "Part of a network of reactions for the thermal atomic layer deposition of Mo on itself. The slab was cut from the crystal at rev-vdW-DF2's lattice (a = 3.149 Å), and is 8.2 Å thick, with its lowest 45% of atoms held. It has narrow (110) terraces, between close-packed steps. In rev-vdW-DF2's tests of this slab with Cl, CO and an adatom, a finer k-mesh than the energies' moved an energy of adsorption by up to 0.02 eV (0.9%), a wider cell (where the site was the same) by 0.010 eV (0.5%), and more held layers by 0.007 eV (0.4%), where the percentages are of those energies' mean size.", "method": "Plane-wave PAW DFT in our DFT code. rev-vdW-DF2 made the structures and vibrations, from starts that learned potentials proposed, and r²SCAN+rVV10, optB88-vdW and RPBE are single points on those structures. optB88-vdW is close kin to rev-vdW-DF2, so their agreement shows little. RPBE has no dispersion, so it binds large fragments too weakly, to the slab and to each other. A star marks what is adsorbed. Energies are electronic, with no zero-point energy unless they say so. PET-MAD ran with D3 dispersion. The slab is Mo66, with its lowest 30 atoms held, in a cell of 1.11 nm² by 25 Å, with a dipole correction. Its k-mesh is 2×2 shifted for structures and 3×3 for energies, which are extrapolated from a Gaussian smearing of 0.2 eV. Each energy had a search for lower electronic states. rev-vdW-DF2's also tested for a magnet, and the other methods have spin only where it found one. In a bond or a structure the slab's atoms are marked (s) and the layer's (l), and z is from the slab's highest atom under the layer alone. Atoms count as bonded within 1.22 times the sum of their covalent radii plus 0.1 Å, and hollows of different stacking aren't told apart. Wavenumbers are with the slab held still, so by the reduced mass the stretch of a bond to one of its atoms is too low, by up to about half where that atom is much the lighter. The layer is held still too, so the stretch of a heavy atom's bond to one of its light atoms can be several times too low. The layer's copies are spectators, and whatever the equation names is added to them. Every structure has that same count, which stay whole on the slab but are arranged anew, and its energy is taken against the layer alone, as its own search arranged it, which needn't be the lowest way. What is added can squeeze the spectators into the rest of a small cell, which can cost more than on a wide face at this coverage. Only a metal atom that is added, bare or in a complex, may bond to spectators, and not if one of its ligands is their like. Any other bond to one counts as another species, and so as another step. Whether such a layer would form, or last at a process's temperature, isn't tested here.", "the_layer_alone_in_rev-vdW-DF2": {"copies_by_their_bonds": {"Br to 3 Mo": 5, "Br to 2 Mo": 3}}, "known_errors": ["Against 9 binding energies of H, O and small molecules on Ru, Rh and Ir, derived from measurements, the mean absolute error was 0.33 eV (29% of the mean size) in rev-vdW-DF2, 0.49 (43%) in r²SCAN+rVV10, 0.33 (29%) in optB88-vdW and 0.29 (25%) in RPBE. In rev-vdW-DF2, all of them were too strong. RPBE's error is mostly that of NH₃ and two alkanes, which it binds too weakly or not at all. In rev-vdW-DF2, 7 differences between them of over 0.2 eV (0.61 on average) were 25% off, and 100% had the right sign. So rev-vdW-DF2 missed our pass mark (0.2 eV and 25%, with differences under 50% off and 85% right in sign). Trends between faces are barely tested. No measured case had a halogen, a precursor or a large ligand, or was on Mo or a compound.", "That check is of clean faces. Among spectators only two values were checked, water's binding among O on Ru and CO's barrier to burning among O on Rh (with 0.44 of a layer, against the measured 0.5), and the mean absolute error was 0.18 eV (20% of the mean size) in rev-vdW-DF2, 0.33 (37%) in r²SCAN+rVV10, 0.18 (21%) in optB88-vdW and 0.27 (30%) in RPBE. These are too few for a pass.", "A lower arrangement may exist. A fragment that is no step's reactant has seldom had such a start.", "Of 161 random states and tops on covered faces, a search twice as long from another seed found one lower by over 0.1 eV for 29 (18%), by 1.12 eV at most, and only a higher one for 25. It found one for 1 of the 2 that had none.", "In 14 random cases with no spin in the narrower cells, VASP's r²SCAN+rVV10 gave the saddles' heights over their two ends within 0.008 eV of this program's on average (1.0% of their mean size), and 0.04 eV at worst."], "search": "The learned potential PET-MAD relaxed 68 starts, and then 32 changes to the lowest. Some were set aside, as it broke up (1 start). Another learned potential relaxed the lowest again. DFT relaxed 4 of the proposed structures.", "reaction": "BH3(g) → BH3*", "its_energy_eV": {"covered": {"rev-vdW-DF2": -2.42, "r²SCAN+rVV10": -2.64, "optB88-vdW": -2.18, "RPBE": -1.67, "range": "0.97 eV, 44% of their mean size (0.46 eV without RPBE)", "signs": "agree"}, "clean": {"rev-vdW-DF2": -2.88, "r²SCAN+rVV10": -3.12, "optB88-vdW": -2.64, "RPBE": -2.29}}, "rise_from_the_clean_face_eV": {"rev-vdW-DF2": 0.46, "r²SCAN+rVV10": 0.48, "optB88-vdW": 0.46, "RPBE": 0.61, "range": "0.15 eV, 30% of their mean size (0.02 eV without RPBE)", "signs": "agree"}, "in_rev-vdW-DF2": {"bonded": "B to 4 Mo; H to 1 Mo (×3)", "bonded_on_the_clean_face": "B to 4 Mo; H to 1 Mo (×3)", "bonds_to_the_slab_Å": {"B1–Mo(s)": [2.34, 2.35, 2.38, 2.45], "H2–Mo(s)": [1.99], "H3–Mo(s)": [1.9], "H4–Mo(s)": [1.98]}, "own_bonds_Å": {"B1–H2": 1.28, "B1–H3": 1.41, "B1–H4": 1.27}, "bader_charge_e": -0.78, "bader_charges_e": {"B1": 0.66, "H2": -0.5, "H3": -0.42, "H4": -0.51}, "work_function_eV": {"the_layer_alone": 4.8, "with_it": 4.89}, "wavenumbers_cm-1": "271 402 457 491 608 792 900 1123 1313 1368 1991 2022", "to_the_nearest_spectators_Å": ["H2–Br(l) 2.89", "H4–Br(l) 2.90", "H3–Br(l) 3.14"], "structure_Å": "B1 0.00 0.00 0.27; H2 -0.48 -0.66 1.25; H3 -0.90 1.08 0.17; H4 1.01 0.52 0.85; Mo(s) -1.29 0.53 -1.60; Mo(s) 0.72 -1.33 -1.65; Mo(s) 1.72 1.10 -0.90; Mo(s) -1.22 -2.03 0.02; Br(l) -0.24 -3.38 2.22; Br(l) 3.11 2.04 2.13; Br(l) -0.98 3.91 1.54"}, "run_times": ["a search for a fragment's layers with the learned potential PET-MAD (80 atoms): 1,200 s on 16 vCPUs (AMD EPYC).", "anneals by molecular dynamics, and relaxations with a learned potential, and not DFT (74 atoms): 99 s on one shared H100.", "relaxations with a learned potential, and not DFT, 2 runs (74 to 78 atoms): 1 to 2 s each on one shared H100.", "rev-vdW-DF2 relaxation of a slab in our DFT code, 8 runs (74 to 78 atoms): 63 to 516 s each on 16 vCPUs (AMD EPYC, Intel Xeon).", "rev-vdW-DF2 single point on a slab in our DFT code, with a search for lower electronic states, 3 runs (74 to 78 atoms): 50 to 420 s each on 16 vCPUs (AMD EPYC, Intel Xeon).", "a search for a fragment's poses with the learned potential PET-MAD (70 atoms): 90 s on 16 vCPUs (Intel Xeon).", "a search for a fragment's poses among spectators with the learned potential PET-MAD (78 atoms): 244 s on 16 vCPUs (AMD EPYC).", "r²SCAN+rVV10 single point on a slab in our DFT code, with a search for lower electronic states, 2 runs (74 to 78 atoms): 169 to 234 s each on 16 vCPUs (AMD EPYC).", "optB88-vdW single point on a slab in our DFT code, with a search for lower electronic states, 2 runs (74 to 78 atoms): 78 to 108 s each on 16 vCPUs (AMD EPYC, Intel Xeon).", "RPBE single point on a slab in our DFT code, with a search for lower electronic states, 2 runs (74 to 78 atoms): 52 to 71 s each on 16 vCPUs (AMD EPYC).", "rev-vdW-DF2 force constants of an adsorbate by finite differences in our DFT code (78 atoms): 830 s on 16 vCPUs (Intel Xeon)."]}